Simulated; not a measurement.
{"formula": "RbKAu2Te2", "space_group": "P-3m1", "property": "plasma frequency and Fermi velocity", "method": {"name": "r²SCAN+rVV10", "program": "The DFT code and BoltzTraP2 26.3.1", "known_error": "In our tests on 28 metals, its plasma frequencies missed the measured ones by 13% in the median and were mostly too high, most of all in the magnets Fe and FeSn, at 1.7 and 2.6 times the measured."}, "caution": "Some of these results are doubtful; see the notes after them.", "values": {"plasma_frequency_eV": null, "rms_fermi_velocity_1e5_m_per_s": null, "resistivity_times_mean_free_path_1e-16_ohm_m2": null}, "structure": {"cell": {"a": 4.702, "c": 9.881}, "sites": [["Rb", "1a", 0, 0, 0], ["K", "1b", 0, 0, 0.5], ["Au", "2d", "1/3", "2/3", 0.2609], ["Te", "2d", "1/3", "2/3", 0.7411]], "relaxed_in": "r²SCAN+rVV10", "starting_structure": "a calculated one from the Alexandria database"}, "ground_state": {"method": "r²SCAN+rVV10", "program": "dft", "energy_above_hull_meV_per_atom": 2, "magnetic_order": "none"}, "notes_on_the_results": {"notes": ["The sums over the Fermi surface are at 300 K, without spin–orbit coupling. The plasma frequency is Drude's, unscreened. All electrons are taken to have one mean free path λ, which isn't calculated. Correlations that make electrons heavier are left out. The figures below failed a check, so they are only a guide, and aren't given as values.", "The plasma frequency is 0.80 eV in the ab plane and 0.08 along c, with a root mean square of 0.66. The root-mean-square velocity is 4.75 × 10⁵ m/s. On their own k-mesh, these sums have 0.023 states per eV and atom at the Fermi level.", "The resistivity times λ is 452 × 10⁻¹⁶ Ω m² in the ab plane and 13000 along c, with a harmonic mean of 666. A product of over 999 isn't given as a value, since it is only rough, and the k-mesh's noise can make it far too low.", "With under 0.02 states per eV and atom at the Fermi level the sums are unsure, since the k-meshes may miss or misjudge such small pockets of carriers.", "A plasma frequency under 0.2 eV may be mostly the k-mesh's noise.", "These figures fail our check of the slopes at some points, where the interpolated ones are about 6% too shallow.", "The remaining notes are on the crystal's structure and ground state.", "The ground state's bands, in r²SCAN+rVV10, touch or overlap only slightly, and that functional can close a real gap."]}, "run_times": {"this_property": ["r²SCAN+rVV10 single point with band energies (6 atoms, 243 k-points, bands at 54 k-points): 18 s on 4 vCPUs (Intel Xeon).", "r²SCAN+rVV10 single point with band energies, 23 runs (6 atoms, 243 k-points): from 5 s (bands at 320 k-points) to 55 s (bands at 1,920 k-points) on 16 vCPUs, summing to 7.8 min.", "BoltzTraP2, band interpolation and Boltzmann transport, 5 runs (6 atoms, 6 bands): from 3 s (54 irreducible k-points) to 55 s (2,613 irreducible k-points) on 4 vCPUs (AMD EPYC), summing to 74 s.", "BoltzTraP2, band interpolation and Boltzmann transport, 2 runs (6 atoms, 6 bands): 3.9 min (7,166 irreducible k-points) and 19 min (15,354 irreducible k-points) on 32 vCPUs (AMD EPYC).", "Together these used 14 vCPU-hours."]}}